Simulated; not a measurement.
{"formula": "Ca2Pd5As2", "space_group": "P4/mmm", "property": "optical response and colour of a metal", "method": {"name": "r²SCAN", "program": "dft", "known_error": "In our tests on 21 metals, its reflectance near 633 nm missed the measured one by 4 percentage points in the median, but by 19 to 28 in copper, TiN and AuAl₂, and in an earlier test by 38 in VN."}, "notes": ["The spectrum is that of independent particles, without local fields or spin–orbit coupling. The free electrons' damping isn't calculated, but taken as 0.1 eV. The transitions between bands are smeared by 0.1 eV, and their lifetimes, which would smooth peaks and dips, are left out.", "A reflectance is a flat surface's at normal incidence, and the colour is that of its mirror reflection in daylight. They and ε are means over polarisations. The film is free-standing and has that mean ε, and the sunlight is AM1.5G. The sphere is far smaller than the wavelength, and a value for a range is a mean over photon energy.", "The lowest plasmon is taken as the first energy at which ε₁ rises through zero with an ε₂ under 2, or under 5 if that zero is sharp. The strongest peak of energy loss can lie far higher. Over 8 eV ε₁ often grazes zero, so the plasmon can be many eV wide, and another zero could have counted. Its energy hasn't been tested against measurement."], "values": {"unscreened_plasma_energy_of_free_electrons_eV": 3.82, "least_unscreened_plasma_energy_over_polarisations_eV": 3.76, "polarisation_of_plasmon_and_onset": "none, as they are those of the mean ε", "lowest_plasmon_eV": 11.84, "interband_onset_eV": null, "reflectance_percent": {"450 nm": 50, "550 nm": 54, "633 nm": 57, "650 nm": 58}, "permittivity_at_633_nm": {"ε1": -3.6, "ε2": 16}, "interband_ε2": {"0.5 eV": 64, "0.75 eV": 45, "1 eV": 33, "1.25 eV": 30, "1.5 eV": 21, "2 eV": 15, "3 eV": 8.8, "5 eV": 4.8}, "plasmonic_quality_−ε1/ε2_at_633_nm": 0.23, "colour_CIELAB": {"L*": 79, "a*": -1, "b*": 5, "C*": 5}, "sunlight_absorbed_by_an_opaque_piece_percent": 40, "daylight_through_a_10_nm_film_percent": 30, "width_of_hyperbolic_range_eV": 0.0, "absorption_of_a_small_sphere_in_water_um2_per_um3": {"400 to 700 nm": 23, "700 to 1350 nm": 5.5}, "mean_interband_ε2_from_800_to_2500_nm": 36}, "structure": {"cell": {"a": 4.298, "c": 8.786}, "sites": [["Ca", "1a", 0, 0, 0], ["Ca", "1b", 0, 0, 0.5], ["Pd", "1c", 0.5, 0.5, 0], ["Pd", "4i", 0, 0.5, 0.2248], ["As", "2h", 0.5, 0.5, 0.3579]], "relaxed_in": "r²SCAN", "starting_structure": "a calculated one from the Alexandria database"}, "ground_state": {"method": "r²SCAN", "program": "dft", "energy_above_hull_meV_per_atom": 46, "magnetic_order": "none"}, "notes_on_the_results": {"notes": ["The free electrons' plasma energy is 3.82 eV (3.8 across c and 3.9 along c). The mean ε₁ first rises through zero at 4.50 eV, but with an ε₂ of 5.0 that is too damped to count as a plasmon. The lowest zero that is sharp, or has little loss, is the plasmon at 11.84 eV.", "The mean ε₂ of the transitions between bands is already over 1 at 0.3 eV, the lowest energy that is looked at, so no onset is given. A clear window, in which it stays under 1 just above the plasmon, is looked for only where the plasmon lies under 5 eV.", "At 633 nm, depending on the polarisation, it reflects 54% across c and 63% along c, a contrast of 8 points by the unrounded values.", "The absorption of a small sphere of it in water has no strong, clear peak between 0.5 and 5 eV, but rises to 62 μm² per μm³ by 5 eV. The sphere's plasmon needs ε₁ near −3.5 and a small ε₂.", "From 6.72 eV to 8 eV, the highest that is looked at, ε₁ is negative for one polarisation and positive for another, and that is the widest of several such stretches. But to count as hyperbolic it has to be larger in size than ε₂ in both, and no such range is 0.05 eV wide. Within that stretch it comes nearest at 7.80 eV, where ε is 1.1 + 4.4i across c and −1.3 + 4.8i along c."]}, "run_times": {"this_property": ["r²SCAN single point with independent-particle optics (9 atoms, 384 k-points, 192-point k-mesh for the optics, 154 bands, k·p interpolation between the k-points): 1.9 min on 4 vCPUs (AMD EPYC)."]}}